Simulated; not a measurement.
{"formula": "CsBiNb2O7", "space_group": "Pmc2_1", "property": "infrared spectrum", "method": {"name": "r²SCAN, from the harmonic vibrations at Γ and the Born charges", "program": "dft", "known_error": "In our tests of r²SCAN on 200 measured infrared and Raman lines of 41 crystals, half of the frequencies were within 1.6% and nine in ten within 7%, soft ones worst, but no intensity was compared with a measurement."}, "notes": ["By symmetry, the optical modes are 15A2, seen in Raman spectra alone; and 17A1 + 14B1 + 17B2, seen in both Raman and infrared spectra.", "Only a few kinds of bond are examined in naming a mode's motion, so it may also stretch others.", "The lines are at their harmonic, transverse frequencies. Stability away from Γ wasn't calculated. Intensities are areas, averaged over directions and for a mole of the formula as it's written. A relative one has the largest as 100, and is null where symmetry forbids the line. Brackets give the direction of the field that is absorbed. Only the main shares of the kinetic energy are given.", "r²SCAN can greatly overstate the polar distortion of a salt of Pb or Bi, and the frequencies and the static permittivity may then be well off.", "The values leave out spin–orbit coupling."], "caution": "Some of these results are doubtful; see the notes after them.", "structure": {"cell": {"a": 11.539, "b": 5.417, "c": 5.495}, "sites": [["Cs", "2a", 0, 0.2426, 0], ["Bi", "2b", 0.5, 0.223, 0.0585], ["Nb", "4c", 0.2932, 0.2543, 0.4933], ["O", "2b", 0.5, 0.1773, 0.4547], ["O", "4c", 0.1409, 0.2752, 0.4968], ["O", "4c", 0.3169, 0.0547, 0.1737], ["O", "4c", 0.3409, 0.4664, 0.7626]], "relaxed_in": "r²SCAN", "starting_structure": "a calculated one from the Materials Project"}, "values": {"infrared_active_lines": 48, "strongest_line_cm-1": 238, "its_intensity_km_per_mol": 2023, "total_intensity_km_per_mol": 14215, "highest_polar_longitudinal_frequency_cm-1": 945, "lines": [{"frequency_cm-1": 41, "symmetry": "A2", "relative_intensity": null, "raman_active": true, "kinetic_energy": "Cs 99%"}, {"frequency_cm-1": 49, "symmetry": "A1 (∥ c)", "relative_intensity": 0, "raman_active": true, "kinetic_energy": "Cs 77%"}, {"frequency_cm-1": 55, "symmetry": "B2 (∥ b)", "relative_intensity": 0, "raman_active": true, "kinetic_energy": "Cs 77%, Bi 16%"}, {"frequency_cm-1": 59, "symmetry": "A2", "relative_intensity": null, "raman_active": true, "kinetic_energy": "Bi 81%"}, {"frequency_cm-1": 61, "symmetry": "B1 (∥ a)", "relative_intensity": 4, "raman_active": true, "kinetic_energy": "Cs 77%"}, {"frequency_cm-1": 80, "symmetry": "A1 (∥ c)", "relative_intensity": 0, "raman_active": true, "kinetic_energy": "Bi 45%, Cs 29%, O 20%"}, {"frequency_cm-1": 81, "symmetry": "B2 (∥ b)", "relative_intensity": 0, "raman_active": true, "kinetic_energy": "Cs 89%"}, {"frequency_cm-1": 86, "symmetry": "A1 (∥ c)", "relative_intensity": 0, "raman_active": true, "kinetic_energy": "Cs 68%, Bi 24%"}, {"frequency_cm-1": 91, "symmetry": "B2 (∥ b)", "relative_intensity": 6, "raman_active": true, "kinetic_energy": "Bi 48%, O 22%, Nb 21%"}, {"frequency_cm-1": 92, "symmetry": "B1 (∥ a)", "relative_intensity": 0, "raman_active": true, "kinetic_energy": "Nb 74%, O 25%"}, {"frequency_cm-1": 95, "symmetry": "A2", "relative_intensity": null, "raman_active": true, "kinetic_energy": "Nb 61%, O 22%, Bi 16%"}, {"frequency_cm-1": 104, "symmetry": "A1 (∥ c)", "relative_intensity": 2, "raman_active": true, "kinetic_energy": "Bi 42%, Nb 40%, O 17%"}, {"frequency_cm-1": 120, "symmetry": "B2 (∥ b)", "relative_intensity": 0, "raman_active": true, "kinetic_energy": "Bi 76%, Nb 18%"}, {"frequency_cm-1": 129, "symmetry": "A1 (∥ c)", "relative_intensity": 0, "raman_active": true, "kinetic_energy": "Nb 40%, O 38%, Bi 21%"}, {"frequency_cm-1": 131, "symmetry": "B1 (∥ a)", "relative_intensity": 1, "raman_active": true, "kinetic_energy": "O 41%, Bi 31%, Nb 27%"}, {"frequency_cm-1": 141, "symmetry": "B2 (∥ b)", "relative_intensity": 6, "raman_active": true, "kinetic_energy": "O 84%"}, {"frequency_cm-1": 147, "symmetry": "A2", "relative_intensity": null, "raman_active": true, "kinetic_energy": "O 67%, Nb 33%"}, {"frequency_cm-1": 155, "symmetry": "A1 (∥ c)", "relative_intensity": 0, "raman_active": true, "kinetic_energy": "O 70%, Nb 25%"}, {"frequency_cm-1": 157, "symmetry": "B1 (∥ a)", "relative_intensity": 0, "raman_active": true, "kinetic_energy": "O 86%"}, {"frequency_cm-1": 158, "symmetry": "A2", "relative_intensity": null, "raman_active": true, "kinetic_energy": "Nb 56%, O 44%"}, {"frequency_cm-1": 171, "symmetry": "B2 (∥ b)", "relative_intensity": 30, "raman_active": true, "kinetic_energy": "O 55%, Nb 44%"}, {"frequency_cm-1": 181, "symmetry": "B1 (∥ a)", "relative_intensity": 2, "raman_active": true, "kinetic_energy": "O 73%, Bi 20%"}, {"frequency_cm-1": 191, "symmetry": "A1 (∥ c)", "relative_intensity": 18, "raman_active": true, "kinetic_energy": "O 90%"}, {"frequency_cm-1": 198, "symmetry": "A2", "relative_intensity": null, "raman_active": true, "kinetic_energy": "O 91%"}, {"frequency_cm-1": 209, "symmetry": "B2 (∥ b)", "relative_intensity": 31, "raman_active": true, "kinetic_energy": "Nb 45%, O 43%"}, {"frequency_cm-1": 214, "symmetry": "B1 (∥ a)", "relative_intensity": 0, "raman_active": true, "kinetic_energy": "O 92%"}, {"frequency_cm-1": 221, "symmetry": "A1 (∥ c)", "relative_intensity": 0, "raman_active": true, "kinetic_energy": "O 90%"}, {"frequency_cm-1": 232, "symmetry": "B1 (∥ a)", "relative_intensity": 1, "raman_active": true, "kinetic_energy": "O 74%, Nb 25%"}, {"frequency_cm-1": 233, "symmetry": "B2 (∥ b)", "relative_intensity": 75, "raman_active": true, "kinetic_energy": "O 79%, Nb 20%"}, {"frequency_cm-1": 237, "symmetry": "A2", "relative_intensity": null, "raman_active": true, "kinetic_energy": "O 76%, Nb 24%"}, {"frequency_cm-1": 238, "symmetry": "A1 (∥ c)", "relative_intensity": 100, "raman_active": true, "kinetic_energy": "O 69%, Nb 25%"}, {"frequency_cm-1": 276, "symmetry": "B2 (∥ b)", "relative_intensity": 12, "raman_active": true, "kinetic_energy": "O 93%"}, {"frequency_cm-1": 289, "symmetry": "A2", "relative_intensity": null, "raman_active": true, "kinetic_energy": "O 98%"}, {"frequency_cm-1": 294, "symmetry": "A1 (∥ c)", "relative_intensity": 28, "raman_active": true, "kinetic_energy": "O 71%, Nb 24%"}, {"frequency_cm-1": 313, "symmetry": "B2 (∥ b)", "relative_intensity": 7, "raman_active": true, "kinetic_energy": "O 90%"}, {"frequency_cm-1": 324, "symmetry": "B1 (∥ a)", "relative_intensity": 4, "raman_active": true, "kinetic_energy": "O 58%, Nb 42%"}, {"frequency_cm-1": 333, "symmetry": "A2", "relative_intensity": null, "raman_active": true, "kinetic_energy": "O 97%"}, {"frequency_cm-1": 337, "symmetry": "B1 (∥ a)", "relative_intensity": 1, "raman_active": true, "kinetic_energy": "O 70%, Nb 29%"}, {"frequency_cm-1": 338, "symmetry": "A1 (∥ c)", "relative_intensity": 3, "raman_active": true, "kinetic_energy": "O 53%, Nb 47%"}, {"frequency_cm-1": 347, "symmetry": "A2", "relative_intensity": null, "raman_active": true, "kinetic_energy": "Nb 56%, O 43%"}, {"frequency_cm-1": 351, "symmetry": "B2 (∥ b)", "relative_intensity": 0, "raman_active": true, "kinetic_energy": "Nb 70%, O 29%"}, {"frequency_cm-1": 361, "symmetry": "A2", "relative_intensity": null, "raman_active": true, "kinetic_energy": "O 75%, Nb 24%"}, {"frequency_cm-1": 383, "symmetry": "A1 (∥ c)", "relative_intensity": 3, "raman_active": true, "kinetic_energy": "O 98%"}, {"frequency_cm-1": 387, "symmetry": "B2 (∥ b)", "relative_intensity": 22, "raman_active": true, "kinetic_energy": "O 95%"}, {"frequency_cm-1": 416, "symmetry": "A2", "relative_intensity": null, "raman_active": true, "kinetic_energy": "O 100%"}, {"frequency_cm-1": 418, "symmetry": "B1 (∥ a)", "relative_intensity": 40, "raman_active": true, "kinetic_energy": "O 82%"}, {"frequency_cm-1": 418, "symmetry": "A1 (∥ c)", "relative_intensity": 40, "raman_active": true, "kinetic_energy": "O 95%"}, {"frequency_cm-1": 436, "symmetry": "B2 (∥ b)", "relative_intensity": 0, "raman_active": true, "kinetic_energy": "O 99%"}, {"frequency_cm-1": 446, "symmetry": "B1 (∥ a)", "relative_intensity": 0, "raman_active": true, "kinetic_energy": "O 96%"}, {"frequency_cm-1": 468, "symmetry": "A1 (∥ c)", "relative_intensity": 2, "raman_active": true, "kinetic_energy": "O 92%"}, {"frequency_cm-1": 506, "symmetry": "B2 (∥ b)", "relative_intensity": 0, "raman_active": true, "kinetic_energy": "O 98%"}, {"frequency_cm-1": 537, "symmetry": "A2", "relative_intensity": null, "raman_active": true, "kinetic_energy": "O 98%", "motion": "stretches Nb–O"}, {"frequency_cm-1": 540, "symmetry": "B2 (∥ b)", "relative_intensity": 100, "raman_active": true, "kinetic_energy": "O 98%", "motion": "stretches Nb–O"}, {"frequency_cm-1": 540, "symmetry": "B1 (∥ a)", "relative_intensity": 2, "raman_active": true, "kinetic_energy": "O 92%", "motion": "stretches Nb–O"}, {"frequency_cm-1": 542, "symmetry": "A1 (∥ c)", "relative_intensity": 8, "raman_active": true, "kinetic_energy": "O 91%", "motion": "stretches Nb–O"}, {"frequency_cm-1": 559, "symmetry": "B1 (∥ a)", "relative_intensity": 5, "raman_active": true, "kinetic_energy": "O 97%", "motion": "stretches Nb–O"}, {"frequency_cm-1": 576, "symmetry": "A1 (∥ c)", "relative_intensity": 66, "raman_active": true, "kinetic_energy": "O 97%", "motion": "stretches Nb–O"}, {"frequency_cm-1": 772, "symmetry": "A2", "relative_intensity": null, "raman_active": true, "kinetic_energy": "O 88%", "motion": "stretches Nb–O"}, {"frequency_cm-1": 787, "symmetry": "B2 (∥ b)", "relative_intensity": 0, "raman_active": true, "kinetic_energy": "O 90%", "motion": "stretches Nb–O"}, {"frequency_cm-1": 868, "symmetry": "B1 (∥ a)", "relative_intensity": 78, "raman_active": true, "kinetic_energy": "O 87%", "motion": "stretches Nb–O"}, {"frequency_cm-1": 880, "symmetry": "A2", "relative_intensity": null, "raman_active": true, "kinetic_energy": "O 95%", "motion": "stretches Nb–O"}, {"frequency_cm-1": 894, "symmetry": "B2 (∥ b)", "relative_intensity": 0, "raman_active": true, "kinetic_energy": "O 93%", "motion": "stretches Nb–O"}, {"frequency_cm-1": 945, "symmetry": "A1 (∥ c)", "relative_intensity": 0, "raman_active": true, "kinetic_energy": "O 85%, Nb 15%", "motion": "stretches Nb–O"}]}, "ground_state": {"method": "r²SCAN", "program": "dft", "energy_above_hull_meV_per_atom": 0, "magnetic_order": "none"}, "notes_on_the_results": {"notes": ["The second strongest line, at 540 cm⁻¹, is 100% as strong as the strongest, so a small error could make them change places.", "The Born charges, as means over directions and each element's atoms, are 1.56 for Cs, 4.15 for Bi, 6.10 for Nb and −2.56 for O. A line's dipole needn't follow from the mean Born charges, since their principal values run from 1.33 to 1.97 for Cs, from 4.52 to 7.09 for Nb and from −5.49 to −1.10 for O.", "The remaining notes are on the crystal's structure and ground state.", "Without spin–orbit coupling, a wide gap in r²SCAN of an oxide of Bi is typically within about 10% of the measured edge of absorption."]}, "run_times": {"this_property": ["r²SCAN DFPT Γ-point phonons, permittivity and Born charges with their ground state (22 atoms, 36 k-points, further k-points of its own for the field's response): 1.7 min on 16 vCPUs (Intel Xeon)."]}}